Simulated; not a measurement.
{"formula": "SrHgGeSe4", "space_group": "Ama2", "property": "surface energy and band edges", "of": {"face": "(1 0 0)", "termination": "half a plane of Sr, with Se at 0.82 Å beneath it as cut"}, "method": {"name": "r²SCAN+rVV10 on a slab, with HSE06 for the band edges that are marked so", "program": "dft", "known_error": "In our tests on ten faces, ionisation energies were on average 0.4 eV off in HSE06 and 0.8 in r²SCAN, and up to 1.1 and 1.7 too low (MgO), and seven faces' affinities 0.3 and 0.4 eV off on average, and up to 0.9 and 1.2; the surface energy is untested."}, "notes": ["The cut leaves half of one plane on each side, and a face that ends in a whole plane can have very different values.", "The cut breaks 11.1 Sr–Se (3.16 to 3.30 Å) bonds per nm², for the two new faces together.", "The slab is bare and stoichiometric. A learned potential (PET-OMat) chose its cut and starting positions, from which r²SCAN+rVV10 relaxed it, with its middle held. A reconstruction may have been missed.", "The values leave out spin–orbit coupling.", "The remaining notes are on the crystal's structure and ground state.", "The gap in r²SCAN+rVV10 is typically 20 to 30% too narrow, by our tests."], "structure": {"cell": {"a": 10.827, "b": 10.739, "c": 6.687}, "sites": [["Sr", "4a", 0, 0, 0], ["Hg", "4b", 0.25, 0.1675, 0.4406], ["Ge", "4b", 0.25, 0.2821, 0.9834], ["Se", "4b", 0.25, 0.0896, 0.8022], ["Se", "4b", 0.25, 0.4357, 0.7379], ["Se", "8c", 0.0755, 0.2709, 0.1973]], "relaxed_in": "r²SCAN+rVV10", "starting_structure": "a measured one from the Crystallography Open Database", "slab": {"atoms": 56, "thickness_A": 21.7, "surface_cell": {"a": 6.69, "b": 10.74, "gamma": 90.0}}}, "values": {"surface_energy_J_per_m2": 0.54, "ionisation_energy_eV": 4.62, "electron_affinity_eV": 3.18, "ionisation_energy_hse06_eV": 4.88, "electron_affinity_hse06_eV": 2.9, "gap_at_face_eV": 1.44, "tensile_surface_stress_averaged_over_directions_N_per_m": -0.2, "outer_atoms_move_out_from_slab_middle_A": {"Sr": -0.67}}, "ground_state": {"method": "r²SCAN+rVV10", "program": "dft", "energy_above_hull_meV_per_atom": 0, "magnetic_order": "none"}, "run_times": {"this_property": ["The learned potential PET-OMat, first guess at the structure, which DFT may not use (14 atoms): 10 s on 4 vCPUs (AMD EPYC).", "The learned potential PET-OMat, screening and relaxations of candidate slabs, 3 runs (at most 128 atoms): from 61 s (1 face) to 6.6 min (13 faces) on 16 vCPUs (AMD EPYC), summing to 8.8 min.", "r²SCAN+rVV10 relaxation in a fixed cell, 5 runs (6 k-points, cell with vacuum): from 51 s (28 atoms, 7 steps) to 2.9 min (70 atoms, 7 steps) on 16 vCPUs (Intel Xeon), summing to 10 min.", "r²SCAN+rVV10 single point, 5 runs (6 k-points, cell with vacuum): from 18 s (28 atoms) to 79 s (70 atoms) on 16 vCPUs (Intel Xeon), summing to 3.3 min.", "r²SCAN+rVV10 single point, 5 runs: from 28 s (14 atoms, 30 k-points) to 56 s (28 atoms, 18 k-points) on 4 vCPUs (Intel Xeon), summing to 3.7 min.", "r²SCAN+rVV10 single point with band energies, 2 runs (6 k-points, bands at 14 k-points, cell with vacuum): 2.6 min (56 atoms) and 5.4 min (70 atoms) on 16 vCPUs (Intel Xeon).", "r²SCAN+rVV10 single point with band energies, 2 runs (14 atoms, bands at 1 k-point): 18 s (18 k-points) and 32 s (63 k-points) on 4 vCPUs (Intel Xeon).", "HSE06 single point with band energies (14 atoms, 63 k-points, bands at 2 k-points): 74 s on 16 vCPUs (Intel Xeon).", "HSE06 single point, 2 runs (cell with vacuum): 88 s (28 atoms, 4 k-points) and 2.1 min (42 atoms, 2 k-points) on 16 vCPUs (Intel Xeon).", "Together these used 9.7 vCPU-hours.", "These runs were for 3 cuts of its faces together."]}}